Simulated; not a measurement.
{"formula": "PdPt2Ga2", "space_group": "C2/m", "property": "Bader charges", "method": {"name": "r²SCAN, with Bader's analysis of the density", "program": "our DFT code", "known_error": "In our tests on over 100 crystals, our DFT code's and VASP's mean charges of an element differed by 0.01 e in the median, and by about 0.3 e at most, in perchlorates, where our DFT code's match a calculation with all the electrons."}, "notes": ["A Bader charge is not an oxidation state: in a salt it's usually smaller, and in an alloy it also counts how the atoms share the space.", "Our own script averages the atoms' charges, and gives any maximum of the density on a bond between two like atoms of a non-metal or metalloid to those atoms.", "Electrons between the atoms, as in an electride, count as an atom's unless the density has a maximum there.", "The values leave out spin–orbit coupling."], "values": {"mean_charges_e": {"Pd": -0.2, "Pt": -0.74, "Ga": 0.84}, "mean_basin_volumes_Å3": {"Pd": 16.8, "Pt": 20.2, "Ga": 11.2}}, "structure": {"cell": {"a": 7.737, "b": 4.131, "c": 5.095, "beta": 102.63}, "sites": [["Pd", "2a", 0, 0, 0], ["Pt", "4i", 0.3059, 0, 0.6917], ["Ga", "4i", 0.3616, 0, 0.2179]], "relaxed_in": "r²SCAN", "starting_structure": "a calculated one from the Alexandria database"}, "ground_state": {"method": "r²SCAN", "program": "our DFT code", "energy_above_hull_meV_per_atom": 42, "magnetic_order": "none"}, "run_times": {"this_property": ["Our DFT code, r²SCAN single point with Bader charges (5 atoms, 1,200 k-points): 30 s on 4 vCPUs (Intel Xeon)."]}}